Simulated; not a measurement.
{"formula": "La2Au3Ga", "space_group": "Pmm2", "property": "orbital make-up of the electronic states", "method": {"name": "r²SCAN, with Löwdin's projections of the states", "program": "our DFT code", "known_error": "In our tests on 61 crystals, our DFT code and VASP agreed within 0.05 eV on a centre and 1 point on a share nine times in ten, but another choice of orbitals often changes a share by 10 to 60% of itself, and typically moves a centre by 0.1 eV, or by 0.3 for an early metal's d and 0.7 for a metal's p."}, "notes": ["Our DFT code projects the states on free atoms' orbitals, made orthogonal by Löwdin's method, and our own script averages over energy, so counts and shares are approximate.", "A shell's centre is the mean energy of the middle 80% of its filled states, over all its element's atoms, and its marks are the means around their 10% and 90% points. Its count includes its share of the bonds, so a formally empty shell has one too.", "Energies are from the Fermi level, and states are counted down to −12 eV, or −17 for La 5d, Ga 4s and Ga 4p. A shell may have gaps between its marks, so its centre is a mean and needn't be a level. Weight in a distant band can pull a mark far out, and the centre too.", "Densities of states are of both spins, and are converged to about 5%, except beside narrow peaks and in dips. Those at the Fermi level are averaged over about 0.1 eV, so beside a steep edge they take in its tail.", "The rest of the states lies in shells that aren't named, such as most elements' outer s, or in no orbital, as between the atoms. Most metals' empty p shells aren't projected on, so their neighbours' counts and shares take in part of that weight.", "The d shell of La is wide enough to take in part of the neighbours' states, so its weight in the filled states and at the Fermi level can be too high.", "The f shell of La is empty in the free atom, so its count is mixed in from other states, and its weight in the filled states and at the Fermi level depends much on the projection.", "These states are calculated without spin–orbit coupling, which would split Au 5d."], "values": {"filled_shells": {"La 5d": {"electrons_per_atom": 2.1, "centre_eV": -2.7, "lower_mark_eV": -6.3, "upper_mark_eV": -0.3}, "La 4f": {"electrons_per_atom": 0.2, "centre_eV": -2.05, "lower_mark_eV": -5.4, "upper_mark_eV": -0.2}, "Au 5d": {"electrons_per_atom": 9.6, "centre_eV": -4.87, "lower_mark_eV": -6.0, "upper_mark_eV": -3.7}, "Ga 4s": {"electrons_per_atom": 1.3, "centre_eV": -6.4, "lower_mark_eV": -8.0, "upper_mark_eV": -2.2}, "Ga 4p": {"electrons_per_atom": 2.3, "centre_eV": -2.28, "lower_mark_eV": -5.6, "upper_mark_eV": -0.3}}, "states_at_the_fermi_level_per_eV_per_atom": 0.58, "mean_states_per_eV_per_atom_in_ranges_from_the_fermi_level": {"−1.5 to 0 eV": 0.49, "−0.3 to 0 eV": 0.58, "0 to 0.3 eV": 0.59, "0 to 1.5 eV": 0.72}, "shares_at_the_fermi_level_percent": {"La 5d": 47, "Ga 4p": 17, "La 4f": 7, "Au 5d": 5, "Ga 4s": 1, "the rest": 23}, "states_at_the_fermi_level_per_eV_per_atom_of_its_element": {"La 5d": 0.82, "La 4f": 0.12, "Au 5d": 0.056, "Ga 4s": 0.049, "Ga 4p": 0.58}}, "structure": {"cell": {"a": 3.787, "b": 4.626, "c": 8.193}, "sites": [["La", "1a", 0, 0, 0], ["La", "1b", 0, 0.5, 0.4881], ["Au", "1c", 0.5, 0, 0.3349], ["Au", "1c", 0.5, 0, 0.6763], ["Au", "1d", 0.5, 0.5, 0.141], ["Ga", "1d", 0.5, 0.5, 0.8199]], "relaxed_in": "r²SCAN", "starting_structure": "a calculated one from the Alexandria database"}, "ground_state": {"method": "r²SCAN", "program": "our DFT code", "energy_above_hull_meV_per_atom": 0, "magnetic_order": "none"}, "notes_on_the_results": {"notes": ["Within 1.5 eV of the Fermi level the density of states, per eV and atom and averaged over about 0.1 eV, is highest (0.94) at the upper end of that range. Within 1.5 eV of the Fermi level it is lowest (0.20) at the lower end of that range."]}, "run_times": {"this_property": ["Our DFT code, r²SCAN single point with density of states (6 atoms, 360 k-points, 1,904-point k-mesh for the density of states): 32 s on 16 vCPUs (AMD EPYC)."]}}